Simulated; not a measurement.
{"formula": "PdSn2", "space_group": "Fm-3m", "property": "relaxed structure and formation energy", "method": {"name": "r²SCAN", "program": "dft", "known_error": "On alloys and other crystals with few anions or none in our tests, it missed measured formation enthalpies by 0.05 eV per atom and volumes by 1.5% on average. Its competing phases and elements may have used any of our builds. Put on one zero, their energies agreed within 0.13 meV per atom in nine of ten, but about one magnetic run in fifty ended in another state."}, "notes": ["A learned potential took the relaxation's first steps, and DFT finished it. No distortion of lower symmetry was looked for, except any that an order of spins or orbitals brings, so the crystal may be unstable against one.", "The values with spin–orbit coupling rest on a further run, with no atom moved. All the others leave it out.", "The hull is built from a list of measured and predicted phases of these elements, in the same method. Most of those were relaxed by a learned potential and then loosely by DFT, which in a few left the potential's cell as it was.", "In our tests the cohesive energies of 22 transition metals missed by 0.4 eV per atom on average, and a compound carries its elements' errors in proportion.", "The states at the Fermi level are averaged over about 0.1 eV.", "The formation energy is relative to fcc Pd (ferromagnetic in r²SCAN, unlike the real metal; the moments lower that metal by about 10 meV per Pd atom) and grey Sn.", "r²SCAN puts grey tin, the reference for Sn, about 0.1 eV per atom too far below white tin, the metal (against the real difference in Mehl et al., arXiv:2010.07168). So a metal's formation energy can be about 0.1 eV too high for each Sn atom, as our fit to measured intermetallics also finds, with a wide scatter. That changes its energy above the hull only where elemental Sn is a competing phase."], "structure": {"cell": {"a": 6.481}, "sites": [["Pd", "4a", 0, 0, 0], ["Sn", "8c", 0.25, 0.25, 0.25]], "relaxed_in": "r²SCAN", "before_relaxation": {"source": "a calculated one from the Alexandria database", "space_group": "Fm-3m", "cell": {"a": 6.549}, "sites": [["Pd", "4a", 0, 0, 0], ["Sn", "8c", 0.25, 0.25, 0.25]]}}, "values": {"formation_energy_eV_per_atom": -0.338, "energy_above_hull_meV_per_atom": 0, "cohesive_energy_eV_per_atom": 3.88, "band_gap_eV": 0.0, "states_at_fermi_level_per_eV_per_atom": 0.35, "unenhanced_sommerfeld_coefficient_mJ_per_K2_per_mol_of_atoms": 0.83, "density_g_per_cm3": 8.39, "volume_Å3_per_atom": 22.68, "magnetic_order": "none", "formation_energy_with_spin_orbit_eV_per_atom": -0.332, "band_gap_with_spin_orbit_eV": 0.0, "states_at_fermi_level_with_spin_orbit_per_eV_per_atom": 0.36, "dimensions_of_bonding": 3, "is_polar": false, "nearest_neighbours_Å": {"Pd–Sn": 2.81}, "neighbours": {"Pd": "8 Sn at 2.81 Å [cube]", "Sn": "4 Pd at 2.81 Å and 6 Sn at 3.24 Å"}, "lowest_mixture_of_other_formulas": [{"formula": "PdSn", "space_group": "Pnma", "share_of_atoms": 0.667, "formation_energy_eV_per_atom": -0.503, "structure_is_from": "the Materials Project"}, {"formula": "Sn", "share_of_atoms": 0.333}], "energy_above_that_mixture_meV_per_atom": -2}, "measured": ["Measured on Sn2Pd (I41/acd): Sommerfeld coefficient 1.71 mJ/(K² mol of atoms) (at low temperatures, from the heat capacity, on a single crystal).", "Measured on PdSn2 (phase not stated): band gap 0 eV (a metal, no gap).", "Measured on Sn2Pd (I41/acd): formation enthalpy -150 kJ/mol, or -0.518 eV per atom (at 300 K, by direct drop calorimetry).", "Measured on Sn2Pd (I41/acd): formation enthalpy -150 kJ/mol (at 300 K, by direct drop calorimetry).", "Measured on Sn2Pd (I41/acd): volume 21.37 Å³/atom (diffraction)."], "notes_on_the_results": {"notes": ["Another structure of this formula, a measured one (COD 1536200) in space group I4_1/acd, lies 7 meV per atom above the crystal.", "The relaxed crystal is itself among the listed phases, one built by analogy with a form of PtSn₂.", "No lower state came from starting with parallel spins."]}, "run_times": {"relaxation_and_ground_state": ["The learned potential PET-MAD, first guess at the structure, which DFT may not use (3 atoms): 10 s on 4 vCPUs (AMD EPYC).", "r²SCAN single point, 4 runs (3 atoms): from 3 s (8×8×8 k-mesh, light settings) to 7 s (8×8×8 k-mesh, spin-polarised, light settings) on 4 vCPUs, summing to 19 s.", "r²SCAN relaxation, 2 runs (3 atoms): 5 s (8×8×8 k-mesh, 5 steps) and 12 s (15×15×15 k-mesh, 4 steps) on 4 vCPUs (AMD EPYC).", "r²SCAN single point with band energies (3 atoms, 9×9×9 k-mesh, bands at 108 k-points): 7 s on 4 vCPUs (AMD EPYC).", "r²SCAN single point with density of states (3 atoms, 2,000 k-points): 8 s on 4 vCPUs (AMD EPYC).", "r²SCAN+SOC single point with density of states (3 atoms, 2,000 k-points): 7 s on 16 vCPUs (AMD EPYC).", "Together these used 5.9 vCPU-minutes."]}}